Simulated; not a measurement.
{"material": "amorphous Hf₉₅Al₅ oxide", "family": "amorphous high-κ oxides", "design": {"base": "Hf", "second": "Al", "second_percent": 5, "third": null, "third_percent": 0, "fourth": null, "fourth_percent": 0, "nitrogen": 0}, "nominal_atomic_percent": {"Al": 1.68, "Hf": 31.93, "O": 66.39}, "method": "One cell of this glass, which learned potentials quenched from the melt and DFT then relaxed. One cell's values scatter about the glass's. Springs kept the hot anions from pairing. So fast a quench leaves more disorder than a real glass has, and the composition may really crystallise or unmix. VASP then calculated the cells in r²SCAN+rVV10 at one k-point, without spin. A cell counts as relaxed if no force is over 0.15 eV/Å. A learned potential proposes how the ions follow a strain or a field, and directions in which it slides are pinned. That can leave one cell's modulus a fifth too high. The moduli are Voigt's averages, an upper bound. Neighbours are counted within 1.32 times the cation's usual distance to its three nearest anions, and their means are over the cations. The mean bond length averages each kind of bond's median. The formation energy is from the elements' crystals and molecules, whose runs had their own cutoff and k-meshes, with no correction. The electrons' responses are plain r²SCAN's. The spectrum is of independent electrons on a finer mesh, with the empty bands raised by HSE06's shift. Tauc's line is fitted where α is 30,000 to 200,000 per cm, and no gap is given where it ends well below the cells' lowest transitions. The index is at 633 nm, from ε∞ in a finite field, with that spectrum's dispersion.", "check_against_measurements": {"summary": "Against measurements on dense films and bulk glasses of oxides and oxynitrides, this method's mean error, and its root-mean-square error in a change, were: density 1% low and 5% (45 cases); Young's modulus 18% low and 21% (29 cases); index 1% high and 3% (34 cases); dielectric constant κ 3% low and 37% (76 cases); Tauc gap 13% low and 23% (31 cases, and 1 with no value). Over amorphous materials of all sorts, they were 1% high and 2% for 50 bond lengths, and 1% high and 13% for 53 coordination numbers. No formation energy or thermal conductivity was compared.", "properties": {"density": {"bar": "met", "least_change_taken_as_resolved": "12%"}, "Young's modulus": {"bar": "missed, with an error in a change of 21% (23% among films), against a bar of 11% and 64% for predicting no change", "least_change_taken_as_resolved": "26%"}, "refractive index": {"bar": "missed, with an error in a change of 4.1% among films, against a bar of 3.5% and 19% for predicting no change", "least_change_taken_as_resolved": "7%"}, "dielectric constant κ": {"bar": "missed, with an error in a change of 37% (45% among films), against a bar of 15% and 90% for predicting no change", "least_change_taken_as_resolved": "57%"}, "Tauc gap": {"bar": "missed, with an error in a change of 23%, against a bar of 9% and 39% for predicting no change", "least_change_taken_as_resolved": "26%"}, "mean bond length": {"bar": "missed, with an error in a change of 2.7% among films, against a bar of 2% and 22% for predicting no change", "least_change_taken_as_resolved": "4%"}, "mean coordination number": {"bar": "missed, with an error in a change of 13% (15% among films), against a bar of 10% and 69% for predicting no change", "least_change_taken_as_resolved": "17%"}}}, "atoms_in_the_cell": {"Al": 2, "Hf": 32, "O": 67}, "density_g_per_cm3": 9.125, "youngs_modulus_gpa": 160.079, "mean_coordination": 6.324, "mean_bond_length_angstrom": 2.096, "formation_energy_ev_per_atom": -3.695, "static_dielectric_constant": 17.991, "refractive_index": 2.067, "tauc_gap_ev": 5.405, "bulk_modulus_gpa": 153.309, "shear_modulus_gpa": 60.363, "electronic_dielectric_constant": 4.152, "hse06_gap_between_levels_at_gamma_ev": 5.142, "failures": [], "structure_from_the_learned_potential": {"cubic_cell_side_angstrom": 10.784, "positions_angstrom": {"Al": [[2.705, 0.58, 2.345], [0.758, 5.715, 10.38]], "Hf": [[8.626, 7.748, 5.097], [0.848, 2.271, 0.134], [9.536, 0.708, 5.116], [4.274, 8.892, 2.474], [4.541, 1.283, 0.04], [4.748, 3.585, 4.917], [2.728, 8.345, 5.491], [6.59, 3.683, 8.285], [10.17, 3.844, 8.275], [6.525, 4.813, 2.357], [2.596, 5.996, 2.818], [7.861, 1.899, 10.739], [5.991, 6.706, 10.571], [8.349, 6.651, 8.372], [4.482, 9.517, 8.077], [3.582, 4.493, 10.431], [8.111, 4.124, 5.155], [6.7, 9.586, 10.595], [1.819, 9.082, 0.127], [8.369, 10.195, 7.826], [9.607, 4.248, 1.567], [3.464, 5.822, 7.853], [3.117, 0.796, 5.351], [0.47, 5.96, 5.527], [9.055, 7.695, 1.35], [9.887, 0.006, 1.639], [6.375, 1.249, 2.815], [5.588, 6.843, 5.49], [6.295, 10.283, 5.245], [0.574, 8.184, 8.084], [1.094, 0.589, 7.75], [1.028, 2.945, 4.594]], "O": [[9.867, 1.323, 0.03], [6.641, 8.358, 4.676], [10.208, 5.893, 8.708], [5.199, 5.015, 0.784], [6.398, 3.404, 6.269], [1.487, 9.436, 6.624], [1.072, 7.421, 9.936], [1.842, 6.808, 6.919], [6.544, 5.458, 4.421], [5.971, 8.349, 9.063], [0.93, 1.175, 5.758], [7.764, 3.784, 0.813], [6.338, 0.642, 0.828], [10.283, 6.071, 1.005], [10.722, 8.974, 1.036], [10.62, 4.035, 10.378], [0.25, 2.962, 1.994], [4.133, 4.791, 3.292], [8.467, 4.575, 7.23], [2.932, 2.947, 5.527], [6.42, 10.39, 7.25], [1.598, 7.216, 4.273], [4.968, 1.394, 4.892], [6.285, 3.134, 3.506], [9.309, 5.752, 5.072], [9.725, 0.692, 7.226], [0.483, 4.168, 6.489], [5.518, 8.34, 0.979], [8.508, 9.725, 5.748], [2.13, 5.22, 0.942], [8.489, 4.464, 3.137], [4.259, 9.805, 5.866], [7.94, 7.587, 10.27], [4.326, 1.588, 2.037], [2.024, 5.012, 9.134], [2.888, 10.046, 3.728], [7.286, 6.477, 1.611], [4.174, 6.409, 9.659], [3.461, 10.225, 1.057], [7.878, 0.108, 9.589], [3.084, 0.646, 7.462], [6.881, 5.475, 9.154], [5.656, 10.194, 3.228], [4.515, 4.153, 8.525], [2.713, 7.775, 1.656], [9.293, 8.526, 8.339], [9.221, 7.879, 3.284], [4.361, 5.265, 6.082], [10.295, 7.615, 6.308], [0.705, 2.259, 8.777], [8.297, 1.433, 2.005], [2.143, 1.693, 3.558], [1.27, 0.479, 1.154], [1.194, 4.831, 3.871], [7.557, 0.923, 4.539], [5.066, 10.602, 9.649], [7.305, 6.997, 6.684], [2.955, 8.978, 9.179], [5.939, 2.487, 9.89], [4.234, 7.63, 6.942], [8.415, 2.847, 8.964], [8.232, 9.585, 1.236], [10.358, 0.013, 3.534], [9.647, 2.737, 4.896], [2.917, 2.537, 10.607], [0.65, 9.982, 9.151], [4.153, 7.477, 4.029]]}}, "structure_relaxed_by_dft": {"cubic_cell_side_angstrom": 10.756, "positions_angstrom": {"Al": [[2.725, 0.563, 2.331], [0.735, 5.697, 10.353]], "Hf": [[8.587, 7.721, 5.09], [0.873, 2.267, 0.152], [9.51, 0.696, 5.11], [4.279, 8.86, 2.461], [4.551, 1.272, 0.031], [4.737, 3.577, 4.889], [2.689, 8.353, 5.45], [6.581, 3.685, 8.266], [10.159, 3.822, 8.266], [6.503, 4.807, 2.337], [2.578, 6.003, 2.814], [7.851, 1.89, 10.706], [5.98, 6.682, 10.532], [8.35, 6.637, 8.333], [4.476, 9.475, 8.046], [3.566, 4.49, 10.399], [8.085, 4.11, 5.135], [6.698, 9.553, 10.576], [1.814, 9.068, 0.133], [8.352, 10.156, 7.808], [9.589, 4.226, 1.578], [3.436, 5.81, 7.824], [3.093, 0.819, 5.324], [0.456, 5.935, 5.52], [9.034, 7.681, 1.346], [9.872, 0.008, 1.645], [6.363, 1.246, 2.815], [5.554, 6.819, 5.474], [6.254, 10.259, 5.237], [0.595, 8.177, 8.084], [1.086, 0.602, 7.715], [0.983, 2.923, 4.478]], "O": [[9.857, 1.336, 0.052], [6.61, 8.334, 4.662], [10.18, 5.849, 8.759], [5.19, 4.986, 0.759], [6.378, 3.397, 6.255], [1.441, 9.437, 6.587], [1.071, 7.4, 9.924], [1.827, 6.814, 6.887], [6.522, 5.433, 4.422], [5.96, 8.311, 9.036], [0.917, 1.197, 5.726], [7.744, 3.775, 0.809], [6.334, 0.639, 0.827], [10.254, 6.055, 1.011], [10.694, 8.954, 1.02], [10.6, 4.001, 10.388], [0.271, 2.941, 2.068], [4.136, 4.8, 3.263], [8.455, 4.584, 7.211], [2.912, 2.949, 5.455], [6.394, 10.34, 7.243], [1.56, 7.22, 4.252], [4.967, 1.381, 4.865], [6.284, 3.13, 3.497], [9.277, 5.74, 5.048], [9.695, 0.704, 7.214], [0.465, 4.151, 6.47], [5.512, 8.306, 0.983], [8.487, 9.692, 5.742], [2.113, 5.203, 0.936], [8.468, 4.474, 3.132], [4.233, 9.785, 5.851], [7.913, 7.598, 10.254], [4.329, 1.583, 2.036], [1.999, 4.992, 9.098], [2.886, 10.009, 3.719], [7.27, 6.467, 1.61], [4.16, 6.391, 9.623], [3.475, 10.194, 1.047], [7.861, 0.109, 9.561], [3.072, 0.665, 7.434], [6.897, 5.466, 9.142], [5.641, 10.158, 3.219], [4.519, 4.155, 8.497], [2.698, 7.759, 1.646], [9.285, 8.515, 8.368], [9.207, 7.864, 3.283], [4.324, 5.246, 6.052], [10.222, 7.554, 6.363], [0.718, 2.251, 8.783], [8.291, 1.437, 2.004], [2.154, 1.663, 3.53], [1.283, 0.468, 1.15], [1.197, 4.833, 3.858], [7.537, 0.913, 4.534], [5.042, 10.543, 9.63], [7.259, 6.972, 6.669], [2.91, 8.931, 9.11], [5.942, 2.465, 9.845], [4.221, 7.609, 6.918], [8.413, 2.841, 8.937], [8.215, 9.575, 1.258], [10.357, 10.753, 3.541], [9.606, 2.719, 4.861], [2.928, 2.526, 10.579], [0.653, 9.985, 9.14], [4.118, 7.449, 4.007]]}}, "run_times": ["melt and quench on the learned potential PET-MAD-S 1.6 (with VASP's single points, to correct its pressure), 3 runs (101 atoms): 6,674 to 7,346 s each on 4 vCPUs (AMD EPYC).", "r²SCAN+rVV10 relaxation in VASP, 6 runs (99 to 101 atoms): 269 to 659 s each on 16 vCPUs (AMD EPYC, Intel Xeon).", "r²SCAN response to a field in VASP, 4 runs (101 atoms): 772 to 1,268 s each on 16 vCPUs (AMD EPYC, Intel Xeon).", "r²SCAN+rVV10 force constants in VASP, 4 runs (101 atoms): 561 to 758 s each on 16 vCPUs (AMD EPYC).", "r²SCAN+rVV10 elastic constants in VASP, 6 runs (99 to 101 atoms): 728 to 1,464 s each on 16 vCPUs (AMD EPYC, Intel Xeon).", "HSE06 levels in VASP, 4 runs (101 atoms): 151 to 375 s each on 16 vCPUs (AMD EPYC, Intel Xeon).", "r²SCAN optical spectrum in VASP, 4 runs (101 atoms): 774 to 1,118 s each on 16 vCPUs (AMD EPYC, Intel Xeon).", "melt and quench on the learned potential PET-MAD-S 1.6, 3 runs (99 to 101 atoms): 3,084 to 4,053 s each on 4 vCPUs (Intel Xeon)."]}